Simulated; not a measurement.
{"material": "amorphous Hf₀.₉Ta₀.₁O₁.₄₉N₀.₃₇ on GaN", "family": "amorphous insulators on GaN and silicon carbide", "design": {"channel": "GaN", "host": "Hf", "guest": "Ta", "share": 0.1, "nitrogen": 0.2}, "what": "one cell of amorphous Hf₀.₉Ta₀.₁O₁.₄₉N₀.₃₇", "formula": "Hf32Ta3N13O52", "method": "Quenched from the melt with the learned potential PET-MAD, which also gave the vibrations, and relaxed with its cell in r²SCAN (our DFT code). The gap with vibrations is from one snapshot, so its difference from the gap at rest is noisy. A gap is at Γ. It passes over one filled level for every 20 anions, and up to as many empty ones that are spread over fewer than ten atoms. The optical permittivity is from r²SCAN in VASP.", "check_against_measurements": {"summary": "Barriers for holes were compared with 18 photoemission values from three groups, mostly of simple oxides on GaN. A change of insulator within one group's values was 0.63 eV off, against 1.03 eV for predicting no change, but among the metal oxides alone it was hardly better than predicting no change. Barriers for electrons failed the same check (1.6 eV off, no better than no change), and oxynitrides, the interface's own dipole and the other properties are unchecked.", "properties": {"barrier for holes": {"bar": "missed, with an error in a change of 0.63 eV, where 0.5 was allowed and predicting no change gives 1.03", "least_change_taken_as_resolved": "0.65 eV"}}, "failed": {"barrier for electrons": "an error in a change of 1.63 eV, against a bar of 0.50 and 1.60 for predicting no change"}}, "known_limit": "Against 12 measured cases on GaN and SiC, ten of this method's conduction edges were within about 0.8 eV, as often high as low. MgO's was about 3 eV too low, and that of an oxide of Al and Ti 1.5 eV too high. So a change in the barrier for electrons between insulators was no better than predicting none.", "caveats": ["By our own rule, a cell is partly crystallised if its cations' strongest Bragg peak is over half a perfect crystal's. Glassy ones have 0.15 to 0.4 of it, and some lie between.", "The hybrid's gaps of these glasses can miss those of real films by about 2 eV either way. Silica's is 9.9 eV against a measured 8.9 (Afanas'ev and Stesmans, 2000), and MgO's barriers on GaN are 2.3 eV for holes and 0.1 for electrons, against a measured 1.2 and 2.8 (Supardan and colleagues, 2019)."], "quench_ps": 13.8, "partly_crystallised": false, "density_g_cm3": 9.088, "optical_permittivity_zz": 4.792, "gap_ev": {"r2scan": 3.367, "hse06": 4.196, "dielectric_dependent_pbe0": 4.62, "dielectric_dependent_pbe0_with_vibrations": 4.282}, "cations": {"Hf": {"anions_around": 6.281, "median_bond_angstrom": 2.135}, "Ta": {"anions_around": 5.333, "median_bond_angstrom": 1.997}}, "largest_force_left_ev_angstrom": 0.024, "structure_from_learned_potential": {"lattice_angstrom": [[11.011, 0.0, 0.0], [0.0, 11.011, 0.0], [0.0, 0.0, 11.011]], "sites_fractional": [["O", 0.8554, 0.6298, 0.9153], ["Hf", 0.9717, 0.9985, 0.8454], ["Hf", 0.7182, 0.8542, 0.7555], ["Hf", 0.0973, 0.441, 0.1913], ["O", 0.0683, 0.064, 0.0029], ["O", 0.7664, 0.9274, 0.5834], ["O", 0.356, 0.3028, 0.586], ["Hf", 0.9669, 0.1271, 0.5753], ["Hf", 0.7464, 0.3486, 0.5269], ["Ta", 0.6796, 0.058, 0.4962], ["O", 0.0275, 0.5643, 0.0672], ["N", 0.5921, 0.2197, 0.8004], ["Hf", 0.9382, 0.8464, 0.5369], ["Hf", 0.77, 0.7585, 0.0362], ["O", 0.9084, 0.299, 0.4422], ["O", 0.0049, 0.4655, 0.6306], ["O", 0.2313, 0.4109, 0.8177], ["O", 0.5044, 0.6521, 0.1265], ["Hf", 0.0653, 0.096, 0.2862], ["N", 0.1106, 0.6653, 0.7901], ["Hf", 0.8321, 0.2703, 0.2706], ["Hf", 0.8663, 0.5547, 0.7251], ["O", 0.5703, 0.4039, 0.5604], ["O", 0.369, 0.637, 0.9111], ["N", 0.5237, 0.0501, 0.5472], ["O", 0.1767, 0.982, 0.2056], ["O", 0.6948, 0.9854, 0.3397], ["Ta", 0.7705, 0.2082, 0.7845], ["O", 0.0864, 0.2704, 0.3061], ["Hf", 0.6015, 0.2857, 0.9877], ["N", 0.7845, 0.1708, 0.6009], ["O", 0.7921, 0.3731, 0.7062], ["Hf", 0.8425, 0.9313, 0.2542], ["O", 0.3551, 0.8617, 0.4597], ["O", 0.4348, 0.608, 0.48], ["N", 0.1172, 0.8833, 0.8857], ["N", 0.0212, 0.9679, 0.6671], ["Hf", 0.0329, 0.7135, 0.9467], ["O", 0.2385, 0.4171, 0.3524], ["O", 0.3186, 0.7404, 0.6593], ["N", 0.9263, 0.3612, 0.1429], ["O", 0.35, 0.2105, 0.8506], ["Hf", 0.9654, 0.217, 0.0204], ["O", 0.6353, 0.7514, 0.9066], ["O", 0.9573, 0.4393, 0.863], ["O", 0.9181, 0.827, 0.1199], ["Hf", 0.0857, 0.4052, 0.4644], ["O", 0.8733, 0.781, 0.373], ["O", 0.6838, 0.8856, 0.1349], ["Hf", 0.4474, 0.897, 0.611], ["O", 0.6697, 0.2559, 0.1661], ["N", 0.0114, 0.5231, 0.3426], ["Hf", 0.5198, 0.9717, 0.1248], ["N", 0.9717, 0.1896, 0.8086], ["O", 0.6546, 0.4797, 0.0179], ["O", 0.1807, 0.7619, 0.0678], ["O", 0.8609, 0.7348, 0.6682], ["N", 0.9075, 0.1076, 0.1858], ["O", 0.4901, 0.4158, 0.3111], ["Hf", 0.4604, 0.3339, 0.7259], ["N", 0.9641, 0.0142, 0.4185], ["O", 0.6778, 0.5741, 0.748], ["O", 0.7827, 0.0304, 0.8096], ["O", 0.4376, 0.2794, 0.103], ["O", 0.7468, 0.4344, 0.322], ["Hf", 0.8494, 0.4707, 0.0147], ["Hf", 0.6061, 0.5444, 0.2339], ["Hf", 0.2717, 0.7079, 0.4575], ["Hf", 0.8453, 0.5971, 0.3553], ["N", 0.3679, 0.9498, 0.0104], ["Hf", 0.3749, 0.4352, 0.4667], ["Ta", 0.1958, 0.935, 0.0396], ["O", 0.868, 0.8455, 0.893], ["Hf", 0.3228, 0.6504, 0.1092], ["O", 0.4578, 0.5278, 0.7167], ["Hf", 0.5252, 0.2394, 0.2668], ["O", 0.3197, 0.9668, 0.7324], ["O", 0.0975, 0.2524, 0.5895], ["Hf", 0.4407, 0.0505, 0.858], ["O", 0.229, 0.5241, 0.5606], ["O", 0.6689, 0.2216, 0.3975], ["Hf", 0.0692, 0.3447, 0.7547], ["N", 0.7905, 0.281, 0.9525], ["O", 0.2796, 0.6761, 0.2803], ["O", 0.789, 0.5412, 0.5349], ["O", 0.5652, 0.0918, 0.0047], ["O", 0.7785, 0.614, 0.1652], ["O", 0.1089, 0.7752, 0.5349], ["Hf", 0.5474, 0.5847, 0.8846], ["O", 0.464, 0.0728, 0.2551], ["O", 0.4707, 0.4058, 0.9083], ["O", 0.2678, 0.4816, 0.1009], ["Hf", 0.2715, 0.5857, 0.75], ["Hf", 0.3046, 0.3362, 0.9851], ["Hf", 0.5987, 0.6002, 0.5694], ["O", 0.557, 0.9439, 0.7751], ["O", 0.587, 0.7704, 0.6293], ["O", 0.1348, 0.2961, 0.0412], ["O", 0.6455, 0.639, 0.3773], ["Hf", 0.1701, 0.8451, 0.7118]]}, "structure_after_r2scan": {"lattice_angstrom": [[10.882, -0.086, -0.098], [-0.086, 11.293, 0.165], [-0.098, 0.165, 10.811]], "sites_fractional": [["O", 0.8604, 0.6302, 0.9175], ["Hf", 0.9718, 0.9977, 0.8506], ["Hf", 0.7171, 0.8568, 0.756], ["Hf", 0.1002, 0.4385, 0.1915], ["O", 0.0749, 0.0626, 0.0082], ["O", 0.7623, 0.9295, 0.5797], ["O", 0.3496, 0.3168, 0.5795], ["Hf", 0.9647, 0.1316, 0.5783], ["Hf", 0.7441, 0.3511, 0.5256], ["Ta", 0.6765, 0.0591, 0.4912], ["O", 0.0344, 0.5636, 0.0694], ["N", 0.5876, 0.2196, 0.7994], ["Hf", 0.9366, 0.8518, 0.5354], ["Hf", 0.7717, 0.7566, 0.0369], ["O", 0.9104, 0.2995, 0.4519], ["O", 0.0127, 0.4669, 0.6336], ["O", 0.2354, 0.4139, 0.8111], ["O", 0.5092, 0.6353, 0.1091], ["Hf", 0.0651, 0.0889, 0.2854], ["N", 0.1075, 0.6693, 0.7873], ["Hf", 0.8382, 0.2684, 0.2746], ["Hf", 0.8715, 0.5576, 0.7238], ["O", 0.5694, 0.411, 0.5605], ["O", 0.3653, 0.6332, 0.9055], ["N", 0.5226, 0.05, 0.5475], ["O", 0.1742, 0.9673, 0.2173], ["O", 0.6791, 0.9967, 0.3226], ["Ta", 0.7681, 0.2049, 0.7845], ["O", 0.0789, 0.2584, 0.3089], ["Hf", 0.6034, 0.2848, 0.9892], ["N", 0.7803, 0.1693, 0.6006], ["O", 0.7992, 0.368, 0.7035], ["Hf", 0.8333, 0.9325, 0.2489], ["O", 0.3668, 0.8599, 0.4511], ["O", 0.4369, 0.6156, 0.4807], ["N", 0.1161, 0.882, 0.8905], ["N", 0.019, 0.9694, 0.6704], ["Hf", 0.0366, 0.7128, 0.9474], ["O", 0.2322, 0.4115, 0.3478], ["O", 0.3166, 0.7455, 0.6578], ["N", 0.9301, 0.3564, 0.1412], ["O", 0.348, 0.2097, 0.851], ["Hf", 0.9636, 0.2133, 0.0209], ["O", 0.6381, 0.744, 0.9015], ["O", 0.9576, 0.4406, 0.8642], ["O", 0.9174, 0.8335, 0.1224], ["Hf", 0.0852, 0.4039, 0.4688], ["O", 0.868, 0.784, 0.3724], ["O", 0.68, 0.8772, 0.1326], ["Hf", 0.4484, 0.8948, 0.6132], ["O", 0.6694, 0.2579, 0.1723], ["N", 0.0084, 0.5163, 0.3405], ["Hf", 0.5232, 0.9815, 0.1417], ["N", 0.9687, 0.186, 0.8115], ["O", 0.6574, 0.4738, 0.0244], ["O", 0.189, 0.7605, 0.0714], ["O", 0.8588, 0.7356, 0.6646], ["N", 0.9037, 0.1072, 0.1824], ["O", 0.4875, 0.4165, 0.3082], ["Hf", 0.4584, 0.34, 0.7234], ["N", 0.9556, 0.02, 0.4201], ["O", 0.6822, 0.5639, 0.753], ["O", 0.7813, 0.0311, 0.8151], ["O", 0.4372, 0.2794, 0.1031], ["O", 0.7523, 0.4314, 0.3249], ["Hf", 0.8516, 0.4691, 0.0142], ["Hf", 0.6114, 0.5338, 0.2279], ["Hf", 0.2725, 0.7145, 0.4537], ["Hf", 0.8481, 0.6006, 0.3553], ["N", 0.3708, 0.9572, 0.0194], ["Hf", 0.3736, 0.4482, 0.4584], ["Ta", 0.1981, 0.9325, 0.0484], ["O", 0.866, 0.844, 0.8906], ["Hf", 0.3251, 0.6419, 0.104], ["O", 0.4569, 0.5332, 0.7144], ["Hf", 0.5202, 0.2421, 0.2718], ["O", 0.3202, 0.9668, 0.731], ["O", 0.0972, 0.2545, 0.6002], ["Hf", 0.4434, 0.0544, 0.8591], ["O", 0.2277, 0.5359, 0.5496], ["O", 0.666, 0.2243, 0.401], ["Hf", 0.0676, 0.343, 0.7617], ["N", 0.7896, 0.2815, 0.9517], ["O", 0.2874, 0.6602, 0.2807], ["O", 0.7924, 0.5422, 0.5362], ["O", 0.5682, 0.0952, 0.0122], ["O", 0.7853, 0.6123, 0.1652], ["O", 0.1095, 0.7873, 0.529], ["Hf", 0.5467, 0.5827, 0.8883], ["O", 0.4515, 0.0832, 0.2599], ["O", 0.4736, 0.4046, 0.9051], ["O", 0.2708, 0.4763, 0.0964], ["Hf", 0.2672, 0.5882, 0.7428], ["Hf", 0.3056, 0.335, 0.9823], ["Hf", 0.6011, 0.6025, 0.5716], ["O", 0.5562, 0.9425, 0.7807], ["O", 0.5866, 0.7683, 0.6331], ["O", 0.133, 0.2951, 0.0291], ["O", 0.6459, 0.6302, 0.3712], ["Hf", 0.1695, 0.8502, 0.7147]]}, "run_times": ["r²SCAN and HSE06 on the channel's crystal in our DFT code (4 atoms): 11 s on 16 vCPUs (Intel Xeon).", "melt, quench and vibrations of the glass with PET-MAD, 6 runs (100 atoms): 793 to 1,960 s each on 4 vCPUs (AMD EPYC, Intel Xeon).", "r²SCAN relaxation of the glass in our DFT code, 6 runs (100 atoms): 188 to 767 s each on 16 vCPUs (AMD EPYC).", "levels of the glass in our DFT code, once with HSE06 and twice with dielectric-dependent PBE0, 6 runs (100 atoms): 461 to 611 s each on 16 vCPUs (AMD EPYC, Intel Xeon).", "melt and quench of the insulator on the channel with PET-MAD, 10 runs (285 atoms): 1,382 to 2,655 s each on 16 vCPUs (AMD EPYC).", "r²SCAN relaxation of the stack in our DFT code, 10 runs (375 atoms): 460 to 937 s each on 16 vCPUs (AMD EPYC, Intel Xeon)."]}